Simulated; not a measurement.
{"formula": "Ca2AuSn", "space_group": "P4/mmm", "property": "optical response and colour of a metal", "method": {"name": "r²SCAN", "program": "dft", "known_error": "In our tests on 21 metals, its reflectance near 633 nm missed the measured one by 4 percentage points in the median, but by 19 to 28 in copper, TiN and AuAl₂, and in an earlier test by 38 in VN."}, "notes": ["The spectrum is that of independent particles, without local fields or spin–orbit coupling. The free electrons' damping isn't calculated, but taken as 0.1 eV. The transitions between bands are smeared by 0.1 eV, and their lifetimes, which would smooth peaks and dips, are left out.", "A reflectance is a flat surface's at normal incidence, and the colour is that of its mirror reflection in daylight. They and ε are means over polarisations. The film is free-standing and has that mean ε, and the sunlight is AM1.5G. The sphere is far smaller than the wavelength, and a value for a range is a mean over photon energy. The dip is the lowest clear local minimum from 390 to 750 nm, and its place is only rough.", "r²SCAN puts the filled d bands of Au too high, so any transitions from them begin too low, in a true metal by some tenths of an eV.", "The lowest plasmon is taken as the first energy at which ε₁ rises through zero with an ε₂ under 2, or under 5 if that zero is sharp. The strongest peak of energy loss can lie far higher. Over 8 eV ε₁ often grazes zero, so the plasmon can be many eV wide, and another zero could have counted. Its energy hasn't been tested against measurement."], "caution": "The crystal's structure or ground state is in some doubt; see the notes after the results.", "values": {"unscreened_plasma_energy_of_free_electrons_eV": 4.46, "least_unscreened_plasma_energy_over_polarisations_eV": 3.43, "polarisation_of_plasmon_and_onset": "along c", "lowest_plasmon_eV": 11.13, "interband_onset_eV": null, "reflectance_percent": {"450 nm": 45, "550 nm": 56, "633 nm": 68, "650 nm": 70}, "permittivity_at_633_nm": {"ε1": -9.7, "ε2": 9.6}, "dip_in_reflectance": {"wavelength_nm": 400, "reflectance_percent": 40}, "interband_ε2": {"0.5 eV": 14, "0.75 eV": 36, "1 eV": 55, "1.25 eV": 32, "1.5 eV": 19, "2 eV": 8.9, "3 eV": 7.0, "5 eV": 4.4}, "plasmonic_quality_−ε1/ε2_at_633_nm": 1.0, "colour_CIELAB": {"L*": 80, "a*": 7, "b*": 13, "C*": 14}, "sunlight_absorbed_by_an_opaque_piece_percent": 35, "daylight_through_a_10_nm_film_percent": 45, "width_of_hyperbolic_range_eV": 0.06, "absorption_of_a_small_sphere_in_water_um2_per_um3": {"400 to 700 nm": 31, "700 to 1350 nm": 3.9}, "mean_interband_ε2_from_800_to_2500_nm": 35}, "structure": {"cell": {"a": 5.388, "c": 3.571}, "sites": [["Ca", "2e", 0, 0.5, 0.5], ["Au", "1a", 0, 0, 0], ["Sn", "1c", 0.5, 0.5, 0]], "relaxed_in": "r²SCAN", "starting_structure": "a calculated one from the Alexandria database"}, "ground_state": {"method": "r²SCAN", "program": "dft", "energy_above_hull_meV_per_atom": 55, "magnetic_order": "none"}, "notes_on_the_results": {"notes": ["The free electrons' plasma energy is 4.46 eV (3.4 across c and 6.0 along c). The plasmon is given for light polarised along c, where the crystal conducts best. That polarisation's ε₁ first rises through zero at 2.35 eV, but with an ε₂ of 5.9 that is too damped to count as a plasmon. The lowest zero that is sharp, or has little loss, is the plasmon at 11.13 eV.", "Up to 8 eV, the mean ε₂ of the transitions between bands has a local peak of 55 at 1.0 eV. For light polarised along c, the ε₂ of the transitions between bands is already over 1 at 0.3 eV, the lowest energy that is looked at, so no onset is given. A clear window, in which it stays under 1 just above the plasmon, is looked for only where the plasmon lies under 5 eV.", "The absorption of a small sphere of it in water has no strong, clear peak between 0.5 and 5 eV, but rises to 82 μm² per μm³ by 5 eV. The sphere's plasmon needs ε₁ near −3.5 and a small ε₂.", "From 0.60 eV to 0.66 eV the crystal is hyperbolic: ε₁ is negative for one polarisation and positive for another, and in both larger in size than ε₂. The loss matters least at 0.64 eV, where ε is 26 + 24i across c and −57 + 52i along c. Its lower end is set by the positive ε₁, and just beyond it ε is 19 + 20i across c. Its upper end is set by the negative ε₁, and just beyond it ε is −52 + 52i along c.", "The remaining notes are on the crystal's structure and ground state.", "Another structure of this formula, one from Alexandria in space group P4/mmm too but with its atoms arranged differently, lies 19 meV per atom below the crystal."]}, "run_times": {"this_property": ["r²SCAN single point with independent-particle optics (4 atoms, 588 k-points, 294-point k-mesh for the optics, 68 bands, k·p interpolation between the k-points): 77 s on 4 vCPUs (Intel Xeon)."]}}